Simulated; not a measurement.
{"formula": "Sc6PdGe2", "space_group": "P-62m", "property": "Bader charges", "method": {"name": "r²SCAN, with Bader's analysis of the density", "program": "our DFT code", "known_error": "In our tests on over 100 crystals, our DFT code's and VASP's mean charges of an element differed by 0.01 e in the median, and by about 0.3 e at most, in perchlorates, where our DFT code's match a calculation with all the electrons."}, "notes": ["A Bader charge is not an oxidation state: in a salt it's usually smaller, and in an alloy it also counts how the atoms share the space.", "Our own script averages the atoms' charges, and gives any maximum of the density on a bond between two like atoms of a non-metal or metalloid to those atoms.", "Electrons between the atoms, as in an electride, count as an atom's unless the density has a maximum there.", "The remaining notes are on the crystal's structure and ground state.", "r²SCAN can give a metal moments that are too large, or that the real one lacks, and can choose the wrong order."], "structure": {"cell": {"a": 7.45, "c": 3.892}, "sites": [["Sc", "3f", 0.4075, 0, 0], ["Sc", "3g", 0.7426, 0, 0.5], ["Pd", "1a", 0, 0, 0], ["Ge", "2d", "1/3", "2/3", 0.5]], "relaxed_in": "r²SCAN", "starting_structure": "a calculated one from the Open Quantum Materials Database"}, "values": {"mean_charges_e": {"Sc": 1.34, "Pd": -3.21, "Ge": -2.42}, "mean_basin_volumes_Å3": {"Sc": 13.6, "Pd": 37.1, "Ge": 34.2}}, "ground_state": {"method": "r²SCAN", "program": "our DFT code", "energy_above_hull_meV_per_atom": 62, "magnetic_order": "ferromagnetic"}, "run_times": {"this_property": ["Our DFT code, r²SCAN single point with Bader charges (9 atoms, 637 k-points, spin-polarised): 1.7 min on 4 vCPUs (AMD EPYC)."]}}